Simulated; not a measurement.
{"series": "A molecule breaks one of a surface atom's bonds (the etchant: HF; the proton's relay: NH₃; the surface: amorphous Si₃N₄ with 4.3 NH₂ and 4.3 NH per nm²; the site: 2; the atom's end groups: (NH₂); the atom's bonds to the solid: 3; the kind of bond: one to the solid)", "what_changes": "the bond", "about": "These values are gathered from the members' own records, and the series may have further members that aren't given here. A pair of members is compared in the methods that have both. The methods disagree on it if two put it in opposite orders, each by more than any stated margin, and it's otherwise too close to tell if one is within that margin. Signs are counted likewise. A percentage is null where the mean size is within the margin. Agreement between methods doesn't show that they're right.", "quantities": [{"quantity": "the barrier from the lowest earlier minimum on the surface to the saddle, in eV", "methods_and_checks": ["Plane-wave PAW DFT on slabs in VASP 6.6.1, with no zero-point terms. A learned potential proposed the structures, r²SCAN+rVV10 converged them, and any other method is a single point on those. Where 17 saddles from the same search were set against experiments, mostly for small molecules on silicon and metals, r²SCAN+rVV10's energy from the gas was off by 0.38 eV on average (70% of their mean size), and too low in 16. Against seven measured activation energies of eliminations from silanes, halodisilanes and germanes in the gas, r²SCAN+rVV10 with zero-point terms was off by 0.18 eV on average (8%), and missed our mark on the changes between like reactions (0.28 eV off, or about 100% of their mean size). On those molecules ωB97M-V (7%) and CCSD(T) (5%) met our marks. The highest step of one atom's removal didn't predict the measured activation energies of eight whole etches of Si and SiO₂, and missed our mark. Three of those, all by halogens or their atoms, had a stage for which no path to a stable product was found, and the other five were off by 0.8 eV on average (about 80%). These checks, and any counts of repeated searches, are from calculations in our DFT code, another code. The quickest 26 of 28 steps that were searched afresh in both codes had the same sort of outcome, though in one a search found only a part of the path. Their r²SCAN+rVV10 barriers and other energies differed by a mean 0.018 eV (under 2%), and by at most 0.05 eV but for two reaction energies (0.13 and 0.28 eV), whose searches probably found different products. The other 2 weren't compared. RPBE has no dispersion term, so can put a state that dispersion binds, as it does a large adsorbed molecule, far too high. The methods' agreement is therefore also counted without it."], "members": [{"member": "to *N (a back bond)", "note": "Its own record lists a doubt. In its adsorbed complex a proton is shared or has passed to a base. A proton is held on the way by the surface's own N, so the surface helps this path as a base or a relay would. The relay gives a proton to a neighbouring NH₂ as the bond parts, and that group delivers it afterwards, without the relay. ", "r²SCAN+rVV10": 1.18, "HSE06-D3(BJ)": 1.36, "rev-vdW-DF2": 1.22, "RPBE": 1.38}, {"member": "to *NH (a back bond)", "note": "Its own record lists a doubt. Its path starts with one bond already parted, for which no saddle was located. The bond may stay as a dative one, so this is an addition across it. In its adsorbed state a proton is shared or has passed to a base.", "r²SCAN+rVV10": 0.9, "HSE06-D3(BJ)": 0.96, "rev-vdW-DF2": 0.88, "RPBE": 1.03}], "agreement": {"margin": 0.03, "all methods but RPBE": {"on_each_member's_sign": {"agree": 2, "disagree": 0}, "on_each_pair's_order": {"agree": 1, "disagree": 0}}, "all methods": {"on_each_member's_sign": {"agree": 2, "disagree": 0}, "on_each_pair's_order": {"agree": 1, "disagree": 0}}, "HSE06-D3(BJ) against r²SCAN+rVV10": {"on_each_member's_sign": {"agree": 2, "disagree": 0}, "on_each_pair's_order": {"agree": 1, "disagree": 0}, "mean_difference": 0.12, "mean_absolute_difference_as_percent_of_the_mean_size": 11.5, "mean_absolute_difference_in_changes_between_members_as_percent_of_their_mean_size": 42.9}, "rev-vdW-DF2 against r²SCAN+rVV10": {"on_each_member's_sign": {"agree": 2, "disagree": 0}, "on_each_pair's_order": {"agree": 1, "disagree": 0}, "mean_difference": 0.01, "mean_absolute_difference_as_percent_of_the_mean_size": 2.9, "mean_absolute_difference_in_changes_between_members_as_percent_of_their_mean_size": 21.4}, "RPBE against r²SCAN+rVV10": {"on_each_member's_sign": {"agree": 2, "disagree": 0}, "on_each_pair's_order": {"agree": 1, "disagree": 0}, "mean_difference": 0.165, "mean_absolute_difference_as_percent_of_the_mean_size": 15.9, "mean_absolute_difference_in_changes_between_members_as_percent_of_their_mean_size": 25.0}}}, {"quantity": "the largest rise on the whole way from the reactants to the products, any desorption included, in eV", "methods_and_checks": ["Plane-wave PAW DFT on slabs in VASP 6.6.1, with no zero-point terms. A learned potential proposed the structures, r²SCAN+rVV10 converged them, and any other method is a single point on those. Where 17 saddles from the same search were set against experiments, mostly for small molecules on silicon and metals, r²SCAN+rVV10's energy from the gas was off by 0.38 eV on average (70% of their mean size), and too low in 16. Against seven measured activation energies of eliminations from silanes, halodisilanes and germanes in the gas, r²SCAN+rVV10 with zero-point terms was off by 0.18 eV on average (8%), and missed our mark on the changes between like reactions (0.28 eV off, or about 100% of their mean size). On those molecules ωB97M-V (7%) and CCSD(T) (5%) met our marks. The highest step of one atom's removal didn't predict the measured activation energies of eight whole etches of Si and SiO₂, and missed our mark. Three of those, all by halogens or their atoms, had a stage for which no path to a stable product was found, and the other five were off by 0.8 eV on average (about 80%). These checks, and any counts of repeated searches, are from calculations in our DFT code, another code. The quickest 26 of 28 steps that were searched afresh in both codes had the same sort of outcome, though in one a search found only a part of the path. Their r²SCAN+rVV10 barriers and other energies differed by a mean 0.018 eV (under 2%), and by at most 0.05 eV but for two reaction energies (0.13 and 0.28 eV), whose searches probably found different products. The other 2 weren't compared. RPBE has no dispersion term, so can put a state that dispersion binds, as it does a large adsorbed molecule, far too high. The methods' agreement is therefore also counted without it."], "members": [{"member": "to *N (a back bond)", "note": "Its own record lists a doubt. In its adsorbed complex a proton is shared or has passed to a base. A proton is held on the way by the surface's own N, so the surface helps this path as a base or a relay would. The relay gives a proton to a neighbouring NH₂ as the bond parts, and that group delivers it afterwards, without the relay. ", "r²SCAN+rVV10": 1.18, "HSE06-D3(BJ)": 1.36, "rev-vdW-DF2": 1.22, "RPBE": 1.38}, {"member": "to *NH (a back bond)", "note": "Its own record lists a doubt. Its path starts with one bond already parted, for which no saddle was located. The bond may stay as a dative one, so this is an addition across it. In its adsorbed state a proton is shared or has passed to a base.", "r²SCAN+rVV10": 0.9, "HSE06-D3(BJ)": 0.96, "rev-vdW-DF2": 0.88, "RPBE": 1.03}], "agreement": {"margin": 0.03, "all methods but RPBE": {"on_each_member's_sign": {"agree": 2, "disagree": 0}, "on_each_pair's_order": {"agree": 1, "disagree": 0}}, "all methods": {"on_each_member's_sign": {"agree": 2, "disagree": 0}, "on_each_pair's_order": {"agree": 1, "disagree": 0}}, "HSE06-D3(BJ) against r²SCAN+rVV10": {"on_each_member's_sign": {"agree": 2, "disagree": 0}, "on_each_pair's_order": {"agree": 1, "disagree": 0}, "mean_difference": 0.12, "mean_absolute_difference_as_percent_of_the_mean_size": 11.5, "mean_absolute_difference_in_changes_between_members_as_percent_of_their_mean_size": 42.9}, "rev-vdW-DF2 against r²SCAN+rVV10": {"on_each_member's_sign": {"agree": 2, "disagree": 0}, "on_each_pair's_order": {"agree": 1, "disagree": 0}, "mean_difference": 0.01, "mean_absolute_difference_as_percent_of_the_mean_size": 2.9, "mean_absolute_difference_in_changes_between_members_as_percent_of_their_mean_size": 21.4}, "RPBE against r²SCAN+rVV10": {"on_each_member's_sign": {"agree": 2, "disagree": 0}, "on_each_pair's_order": {"agree": 1, "disagree": 0}, "mean_difference": 0.165, "mean_absolute_difference_as_percent_of_the_mean_size": 15.9, "mean_absolute_difference_in_changes_between_members_as_percent_of_their_mean_size": 25.0}}}, {"quantity": "the saddle's energy from the gas, in eV", "methods_and_checks": ["Plane-wave PAW DFT on slabs in VASP 6.6.1, with no zero-point terms. A learned potential proposed the structures, r²SCAN+rVV10 converged them, and any other method is a single point on those. Where 17 saddles from the same search were set against experiments, mostly for small molecules on silicon and metals, r²SCAN+rVV10's energy from the gas was off by 0.38 eV on average (70% of their mean size), and too low in 16. Against seven measured activation energies of eliminations from silanes, halodisilanes and germanes in the gas, r²SCAN+rVV10 with zero-point terms was off by 0.18 eV on average (8%), and missed our mark on the changes between like reactions (0.28 eV off, or about 100% of their mean size). On those molecules ωB97M-V (7%) and CCSD(T) (5%) met our marks. The highest step of one atom's removal didn't predict the measured activation energies of eight whole etches of Si and SiO₂, and missed our mark. Three of those, all by halogens or their atoms, had a stage for which no path to a stable product was found, and the other five were off by 0.8 eV on average (about 80%). These checks, and any counts of repeated searches, are from calculations in our DFT code, another code. The quickest 26 of 28 steps that were searched afresh in both codes had the same sort of outcome, though in one a search found only a part of the path. Their r²SCAN+rVV10 barriers and other energies differed by a mean 0.018 eV (under 2%), and by at most 0.05 eV but for two reaction energies (0.13 and 0.28 eV), whose searches probably found different products. The other 2 weren't compared. RPBE has no dispersion term, so can put a state that dispersion binds, as it does a large adsorbed molecule, far too high. The methods' agreement is therefore also counted without it."], "members": [{"member": "to *N (a back bond)", "note": "Its own record lists a doubt. In its adsorbed complex a proton is shared or has passed to a base. A proton is held on the way by the surface's own N, so the surface helps this path as a base or a relay would. The relay gives a proton to a neighbouring NH₂ as the bond parts, and that group delivers it afterwards, without the relay. ", "r²SCAN+rVV10": -0.47, "HSE06-D3(BJ)": -0.24, "rev-vdW-DF2": -0.4, "RPBE": 0.45}, {"member": "to *NH (a back bond)", "note": "Its own record lists a doubt. Its path starts with one bond already parted, for which no saddle was located. The bond may stay as a dative one, so this is an addition across it. In its adsorbed state a proton is shared or has passed to a base.", "r²SCAN+rVV10": -0.69, "HSE06-D3(BJ)": -0.56, "rev-vdW-DF2": -0.66, "RPBE": 0.34}], "agreement": {"margin": 0.03, "all methods but RPBE": {"on_each_member's_sign": {"agree": 2, "disagree": 0}, "on_each_pair's_order": {"agree": 1, "disagree": 0}}, "all methods": {"on_each_member's_sign": {"agree": 0, "disagree": 2}, "on_each_pair's_order": {"agree": 1, "disagree": 0}}, "HSE06-D3(BJ) against r²SCAN+rVV10": {"on_each_member's_sign": {"agree": 2, "disagree": 0}, "on_each_pair's_order": {"agree": 1, "disagree": 0}, "mean_difference": 0.18, "mean_absolute_difference_as_percent_of_the_mean_size": 31.0, "mean_absolute_difference_in_changes_between_members_as_percent_of_their_mean_size": 45.5}, "rev-vdW-DF2 against r²SCAN+rVV10": {"on_each_member's_sign": {"agree": 2, "disagree": 0}, "on_each_pair's_order": {"agree": 1, "disagree": 0}, "mean_difference": 0.05, "mean_absolute_difference_as_percent_of_the_mean_size": 8.6, "mean_absolute_difference_in_changes_between_members_as_percent_of_their_mean_size": 18.2}, "RPBE against r²SCAN+rVV10": {"on_each_member's_sign": {"agree": 0, "disagree": 2}, "on_each_pair's_order": {"agree": 1, "disagree": 0}, "mean_difference": 0.975, "mean_absolute_difference_as_percent_of_the_mean_size": 168.1, "mean_absolute_difference_in_changes_between_members_as_percent_of_their_mean_size": 50.0}}}, {"quantity": "the adsorption energy, in eV", "methods_and_checks": ["Plane-wave PAW DFT on slabs in VASP 6.6.1, with no zero-point terms. A learned potential proposed the structures, r²SCAN+rVV10 converged them, and any other method is a single point on those. Where 17 saddles from the same search were set against experiments, mostly for small molecules on silicon and metals, r²SCAN+rVV10's energy from the gas was off by 0.38 eV on average (70% of their mean size), and too low in 16. Against seven measured activation energies of eliminations from silanes, halodisilanes and germanes in the gas, r²SCAN+rVV10 with zero-point terms was off by 0.18 eV on average (8%), and missed our mark on the changes between like reactions (0.28 eV off, or about 100% of their mean size). On those molecules ωB97M-V (7%) and CCSD(T) (5%) met our marks. The highest step of one atom's removal didn't predict the measured activation energies of eight whole etches of Si and SiO₂, and missed our mark. Three of those, all by halogens or their atoms, had a stage for which no path to a stable product was found, and the other five were off by 0.8 eV on average (about 80%). These checks, and any counts of repeated searches, are from calculations in our DFT code, another code. The quickest 26 of 28 steps that were searched afresh in both codes had the same sort of outcome, though in one a search found only a part of the path. Their r²SCAN+rVV10 barriers and other energies differed by a mean 0.018 eV (under 2%), and by at most 0.05 eV but for two reaction energies (0.13 and 0.28 eV), whose searches probably found different products. The other 2 weren't compared. RPBE has no dispersion term, so can put a state that dispersion binds, as it does a large adsorbed molecule, far too high. The methods' agreement is therefore also counted without it."], "members": [{"member": "to *N (a back bond)", "note": "Its own record lists a doubt. In its adsorbed complex a proton is shared or has passed to a base.", "r²SCAN+rVV10": -1.64, "HSE06-D3(BJ)": -1.6, "rev-vdW-DF2": -1.61, "RPBE": -0.92}, {"member": "to *NH (a back bond)", "note": "Its own record lists a doubt. Its path starts with one bond already parted, for which no saddle was located. The bond may stay as a dative one, so this is an addition across it. In its adsorbed state a proton is shared or has passed to a base.", "r²SCAN+rVV10": -1.6, "HSE06-D3(BJ)": -1.52, "rev-vdW-DF2": -1.54, "RPBE": -0.68}], "agreement": {"margin": 0.03, "all methods but RPBE": {"on_each_member's_sign": {"agree": 2, "disagree": 0}, "on_each_pair's_order": {"agree": 1, "disagree": 0}}, "all methods": {"on_each_member's_sign": {"agree": 2, "disagree": 0}, "on_each_pair's_order": {"agree": 1, "disagree": 0}}, "HSE06-D3(BJ) against r²SCAN+rVV10": {"on_each_member's_sign": {"agree": 2, "disagree": 0}, "on_each_pair's_order": {"agree": 1, "disagree": 0}, "mean_difference": 0.06, "mean_absolute_difference_as_percent_of_the_mean_size": 3.7, "mean_absolute_difference_in_changes_between_members_as_percent_of_their_mean_size": 100.0}, "rev-vdW-DF2 against r²SCAN+rVV10": {"on_each_member's_sign": {"agree": 2, "disagree": 0}, "on_each_pair's_order": {"agree": 1, "disagree": 0}, "mean_difference": 0.045, "mean_absolute_difference_as_percent_of_the_mean_size": 2.8, "mean_absolute_difference_in_changes_between_members_as_percent_of_their_mean_size": 75.0}, "RPBE against r²SCAN+rVV10": {"on_each_member's_sign": {"agree": 2, "disagree": 0}, "on_each_pair's_order": {"agree": 1, "disagree": 0}, "mean_difference": 0.82, "mean_absolute_difference_as_percent_of_the_mean_size": 50.6, "mean_absolute_difference_in_changes_between_members_as_percent_of_their_mean_size": 500.0}}}]}